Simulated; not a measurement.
{"formula": "CsAgO", "space_group": "I4/mmm", "property": "point defect", "of": {"defect": "Sm on Ag's site"}, "method": {"name": "HSE06 supercell at one k-point, with the atoms held where r²SCAN+rVV10 left them after a search in PBEsol, and corrected for its size, with the 4f electrons of Sm held in the core, as many as Sm³⁺ has", "program": "VASP 6.6.1, with our DFT code for the band gap and the permittivities, and pydefect 0.10.1 for the correction", "known_error": "This sort of defect wasn't checked systematically, but donors' levels deeper than 0.1 eV were 0.3 eV from measured ones on average, and anion vacancies' 0.5 eV; any level at which the 4f shell of Sm gains or loses an electron is missing, and so is any charge that needs one."}, "notes": ["Charges from +2 to 0 were calculated, in a supercell of 48 atoms whose images lie 11.8 Å apart. There, at one mean-value k-point, away from Γ, VASP relaxed nine defect structures with PBEsol, and then, with r²SCAN+rVV10, the best at each charge that the defect held. A relaxation stops, often at its first step in the second functional, once it is predicted to gain under 4 meV more in the first or 8 meV in the second, and that gain is counted. One that runs out of steps may have up to 50 meV left. The size correction (after Kumagai and Oba) uses a static permittivity of 6.4 to 7.0 by axis.", "Only the nearest neighbours are listed, so longer bonds may be left out.", "The remaining notes are on the crystal's structure and ground state.", "A measured crystal that otherwise matches it is reported with a distortion to a lower symmetry, which the calculated one lacks.", "r²SCAN+rVV10 puts Cu's and Ag's filled d levels too high, so such a compound's gap is typically 0.8 to 1.5 eV too narrow, and can close."], "caution": "Some of these results are doubtful; see the notes after them.", "structure": {"cell": {"a": 10.131, "c": 6.129}, "sites": [["Cs", "8i", 0.3036, 0, 0], ["Ag", "8h", 0.3572, 0.3572, 0], ["O", "8j", 0.2144, 0.5, 0]], "relaxed_in": "r²SCAN+rVV10", "starting_structure": "a measured one from the Crystallography Open Database"}, "values": {"host_band_gap_eV": 2.75, "stable_charges": [2, 1, 0], "further_charges_may_be_stable": true, "transition_levels": [{"charges": "+2/+1", "above_valence_band_eV": 1.38, "below_conduction_band_eV": 1.37}, {"charges": "+1/0", "above_valence_band_eV": 2.3, "below_conduction_band_eV": 0.45}]}, "ground_state": {"method": "r²SCAN+rVV10", "program": "our DFT code", "energy_above_hull_meV_per_atom": 0, "magnetic_order": "none"}, "notes_on_the_results": {"notes": ["VASP then ran HSE06 on three of the defect's structures and on the perfect cell, with the atoms held. Those are the states that were stable in r²SCAN or might become so, and the hybrid hasn't tested any other charge. The valence-band top is the perfect cell's highest level, moved by r²SCAN's step from its k-point to the true top, and the gap of 2.7 eV is HSE06's by our DFT code.", "As the Fermi level rises through the gap, the defect's charge goes from +2 to +1, then 0. (+2/+1) lies 1.38 eV above the valence-band top and 1.37 eV below the conduction-band bottom. (+1/0) lies 2.30 eV above the valence-band top and 0.45 eV below the conduction-band bottom. No negative state was found to be stable in the gap.", "Counting from the valence-band top, the study from r²SCAN+rVV10's energies, in the same gap, has (+2/+1) at 1.33 eV; (+1/0) at 2.21 eV.", "At a charge of +2, it has 2 O at 2.05 Å, where Ag had 2 O at 2.05 Å, and lies 1.2 Å off the site. At a charge of +1, with one unpaired electron and 57% of the atoms' spin on one Sm, it has 2 O at 2.10 Å, where Ag had 2 O at 2.05 Å, and lies 1.0 Å off the site. At a charge of 0, it has 2 O at 2.10 Å, where Ag had 2 O at 2.05 Å, and lies 0.9 Å off the site.", "The 4f electrons of Sm are held in the core, so any band edge, level or trapping that they would bring is left out. No run was made at a negative charge, since the search stops where PBEsol shows no level of the defect's own for more electrons, so such a state isn't ruled out.", "HSE06 often makes so wide a gap too narrow, by a few tenths of an eV or, in the widest, by over 2 eV, so levels may lie further from one edge or both than is given, and one just inside the true gap may be missed.", "The remaining notes are on the crystal's structure and ground state.", "The crystal's relaxation began in space group I4/m with 12 atoms in the primitive cell, and ended within 0.03 Å of the higher symmetry of space group I4/mmm.", "Learned potentials relaxed some other structures of this formula and put them higher, and DFT didn't calculate them, so one may still be lower."]}, "run_times": {"this_property": ["Our DFT code, r²SCAN single point, 2 runs (12 atoms): 8 s (32 k-points) and 17 s (160 k-points) on 4 vCPUs (AMD EPYC).", "Our DFT code, r²SCAN single point with band energies, 2 runs (12 atoms, 32 k-points): 7 s (bands at 3 k-points) and 16 s (bands at 34 k-points) on 4 vCPUs (AMD EPYC).", "Our DFT code, HSE06 single point (12 atoms, 45 k-points): 41 s on 16 vCPUs (AMD EPYC).", "Our DFT code, r²SCAN single point with band energies (12 atoms, 81 k-points, bands at 4 k-points): 13 s on 4 vCPUs (AMD EPYC).", "Our DFT code, r²SCAN DFPT Γ-point phonons, permittivity and Born charges with their ground state (12 atoms, 45 k-points, further k-points of its own for the field's response): 34 s on 16 vCPUs (AMD EPYC).", "pydefect, finite-size charge corrections, 9 runs: 2 to 3 s each on 4 vCPUs, summing to 21 s.", "Its runs, timed or not, include those on the perfect crystal, and the semilocal search for the defect's structures."]}}